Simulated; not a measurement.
{"property": "how strain changes a hop's barrier", "host": "anatase TiO2", "formula": "TiO2", "defect": "an interstitial Ni", "symbol": "Ni_i", "method": "Plane-wave PAW DFT, in a supercell of 162 sites with one k-point away from Γ, Gaussian smearing of 0.01 eV and no symmetry, at 0 K and without vibrations, dispersion or spin–orbit coupling. The starts are the lowest form and the highest saddle of the lowest path for long-range travel that a search with elastic bands had found in r²SCAN, without strain and with an older build. r²SCAN relaxed the atoms to 0.005 eV/Å without strain, and to 0.01 at each strain of the series. The saddle, to twice those forces, came from a minimum-mode search that tested its curvature and order once but not its ends, and was mostly followed by relaxations across that mode and our own Newton steps along it. HSE06 and PBEsol each moved the atoms again, without strain. Each method has its own lattice and elastic constants, and its cutoff's middle is 570 eV in r²SCAN, 510 eV in HSE06 and 510 eV in PBEsol. Each relaxed cell was searched for lower electronic states, with an open shell's net spin held. A strained one starts from the unstrained structure and magnetic order, so another form may come lower under strain. Dipoles come from the stress less the perfect supercell's, averaged over the defect's own symmetry. Charged formation energies have Kumagai and Oba's correction, with r²SCAN's static permittivity and its slope in the strain. Their dipoles take the band edge's own slope, in place of the program's estimated offset. A barrier is a plain difference of energies.", "known_error": "This kind missed its check against measurements. The main methods missed five measured migration volumes, all small, by 93% of their mean size on average. Only one was in a host with a gap, germanium, where r²SCAN has the right sign but over twice the size. No saddle's anisotropy was checked. A migration volume can depend on the supercell's size, mostly in oxides and Ge. In r²SCAN a larger supercell changed 13 of 77 migration volumes by over 10% and 0.5 Å³, with a median of 19% among those. Ten of them were among the 32 in oxides, and two among the five in Ge.", "definitions": "Strain and stress are positive in tension. The conventional cell's a lies along x and its b in the plane of x and y, and tensors are listed as xx, yy, zz, yz, xz and xy. The elastic dipole is minus the formation energy's slope in the strain, with the atoms' chemical potentials fixed. The relaxation volume is that energy's slope in the pressure, where 1 Å³ is 6.24 meV/GPa. It's the crystal's change of volume at a fixed number of sites. An atom's listed neighbours are only its nearest, and may leave out bonds that are over about a tenth longer. A charged defect's values depend on where its electrons go, and have the Fermi level tied to the valence band's top unless they name the conduction band. Where a strain splits either edge, dipoles and slopes take its mean. The barrier is the saddle's energy over the lowest form's, which needn't lie beside it, and leaves out the defect's formation. The migration dipole is the saddle's less the mean over the lowest form's orientations, and a positive migration volume means that pressure raises the barrier. Under biaxial strain the crystal is a film on the named plane with a free face, and under uniaxial stress a bar along the named direction with free sides, both by linear elasticity. Slopes are for the printed orientation under each equivalent plane or direction. The series takes at each sign the one that lowers the energy most, as if the defect could turn, and does so for the form and the saddle separately, so it gives the easiest copy of this hop, which needn't be enough for long-range travel. The barrier's slopes hold only while a strain splits the lowest form's orientations by less than kT.", "notes": ["This host's static permittivity grows quickly under tension, and its inverse is extrapolated linearly, so charged states' values there are less sure.", "Another form lay within 0.15 eV of the lowest, and could fall below it under strain.", "This charge needn't be the stable one at a given Fermi level.", "All the methods share a supercell and k-point that needn't have the host's symmetry. Where an unpaired electron has nearly equal orbitals to choose from, that can pick one or turn the dipole."], "host_crystal": {"space_group": "I4_1/amd", "a_b_c_Å": {"r²SCAN": [3.777, 3.777, 9.581], "HSE06": [3.759, 3.759, 9.586], "PBEsol": [3.77, 3.77, 9.553]}, "volume_per_atom_Å3": {"r²SCAN": 11.39, "HSE06": 11.29, "PBEsol": 11.31}, "bulk_modulus_GPa": {"r²SCAN": 189, "HSE06": 201, "PBEsol": 181}, "elastic_constants_in_r²SCAN_GPa": {"C11": 363, "C12": 159, "C13": 152, "C33": 209, "C44": 51, "C66": 65}, "band_gap_eV": {"r²SCAN": 2.52, "HSE06": 3.71, "PBEsol": 2.1}, "gap_under_pressure_meV_per_GPa": {"r²SCAN": -3.4, "HSE06": -1.3, "PBEsol": -7.5}}, "lowest_form": {"charge": 2, "net_spin_μB": 2, "structure_in_r²SCAN": {"point_group_within_0.04_Å": "mm2", "in_words": "One Ni lies between the sites, with 5 O at 1.95 to 2.08 Å and 2 Ti at 2.77 Å. The largest moments, in μB, are 1.61 on Ni.", "nearest_atoms_Å": ["Ni 0.00 0.00 0.00", "O -1.95 0.00 -0.11", "O 1.95 0.00 -0.10", "O 0.00 -1.81 -0.80", "O 0.00 1.81 -0.80", "O 0.00 0.00 2.08", "Ti -1.97 0.00 1.95", "Ti 1.97 -0.01 1.95"]}, "Bader_charges_and_volumes_in_r²SCAN": "Ni +1.25 e and 9.0 Å³; the perfect host's O -1.19 e and 13.6 Å³; the perfect host's Ti +2.37 e and 6.9 Å³", "elastic_dipole_eV": {"r²SCAN": [13.3, 11.2, 5.9, 0.0, 0.0, 0.0], "HSE06": [14.0, 11.8, 6.1, 0.0, 0.0, 0.0], "PBEsol": [11.3, 10.9, 6.0, 0.0, 0.0, 0.0]}, "relaxation_volume_Å3": {"r²SCAN": 6.8, "HSE06": 7.0, "PBEsol": 6.7}, "relaxation_volume_with_the_Fermi_level_at_the_conduction_band_Å3": {"r²SCAN": 5.7, "HSE06": 6.5, "PBEsol": 4.3}}, "saddle": {"charge": 2, "net_spin_μB": 2, "structure_in_r²SCAN": {"point_group_within_0.04_Å": "1", "in_words": "One Ni lies between the sites, with 4 O at 1.92 to 2.00 Å and 4 Ti at 2.58 to 2.76 Å. The largest moments, in μB, are 1.60 on Ni.", "nearest_atoms_Å": ["Ni 0.00 0.00 0.00", "O -1.40 0.08 -1.31", "O 0.46 -1.81 -0.51", "O 0.56 0.09 1.87", "O 0.43 1.90 -0.46", "Ti 0.52 -1.95 1.60", "Ti -1.52 -1.96 -0.97", "Ti 0.48 2.12 1.60", "Ti -1.52 2.11 -0.94"]}, "Bader_charges_and_volumes_in_r²SCAN": "Ni +1.25 e and 8.9 Å³", "elastic_dipole_eV": {"r²SCAN": [6.2, 16.8, 9.1, 1.6, 0.7, -0.8], "HSE06": [6.8, 18.1, 9.3, 1.3, 0.7, -0.7], "PBEsol": [5.9, 13.9, 8.8, 2.3, 0.6, -1.1]}, "relaxation_volume_Å3": {"r²SCAN": 8.4, "HSE06": 8.4, "PBEsol": 8.1}, "relaxation_volume_with_the_Fermi_level_at_the_conduction_band_Å3": {"r²SCAN": 7.3, "HSE06": 8.0, "PBEsol": 5.7}}, "hop": {"largest_moves_between_its_ends": "Ni by (0.9, 0.0, -0.7) Å", "barrier_eV": {"r²SCAN": 0.64, "HSE06": 0.65, "PBEsol": 0.53}, "migration_dipole_eV": {"r²SCAN": [-6.1, 4.5, 3.3, 1.6, 0.7, -0.8], "HSE06": [-6.1, 5.2, 3.2, 1.3, 0.7, -0.7], "PBEsol": [-5.2, 2.8, 2.8, 2.3, 0.6, -1.1]}, "migration_volume_Å3": {"r²SCAN": 1.6, "HSE06": 1.5, "PBEsol": 1.4}, "slopes_of_the_barrier": {"meV_per_%_of_biaxial_strain": {"(0 0 1)": {"r²SCAN": 63, "HSE06": 54, "PBEsol": 67}}, "meV_per_%_of_strain_under_uniaxial_stress": {"[1 0 0]": {"r²SCAN": 89, "HSE06": 90, "PBEsol": 75}, "[0 1 0]": {"r²SCAN": -38, "HSE06": -47, "PBEsol": -19}}}, "classical_rates_with_an_assumed_prefactor_of_1e13_per_s": {"at_400_°C": {"log10_of_hops_per_s": {"r²SCAN": 8.2, "HSE06": 8.1, "PBEsol": 9.0}, "factor_at_1_GPa_of_pressure": {"r²SCAN": 0.84, "HSE06": 0.86, "PBEsol": 0.86}, "range_of_the_methods_in_decades": 0.9}}}, "agreement_of_the_methods": "Each of the defect's volumes and slopes has 3 methods. Of the 8 that aren't close to zero, they agree on every sign, and their range is a median 18% of the largest size.", "series_in_r²SCAN": {"hydrostatic_pressure": {"volume_change_%": [-1.5, 0.0, 1.5], "pressure_GPa": [2.9, 0.0, -2.78], "lowest_form": {"mean_distance_from_Ni_to_its_5_nearest_O_Å": [1.982, 1.986, 1.989]}, "saddle": {"mean_distance_from_Ni_to_its_4_nearest_O_Å": [1.948, 1.953, 1.958]}, "barrier_eV": [0.672, 0.64, 0.616]}, "biaxial_strain_on_(0 0 1)": {"strain_%": [-2.0, -1.0, 0.0, 1.0, 2.0], "stress_GPa": [-5.89, -2.97, 0.0, 3.04, 6.17], "volume_change_per_unit_strain": 0.54, "lowest_form": {"mean_distance_from_Ni_to_its_5_nearest_O_Å": [1.974, 1.981, 1.986, 1.991, 1.995]}, "saddle": {"mean_distance_from_Ni_to_its_4_nearest_O_Å": [1.963, 1.958, 1.953, 1.949, 1.945]}, "barrier_eV": [0.516, 0.577, 0.64, 0.704, 0.768]}, "uniaxial_stress_along_[1 0 0]_unless_another_is_named": {"strain_%": [-1.0, 0.0, 1.0], "stress_GPa": [-2.46, 0.0, 2.42], "volume_change_per_unit_strain": 0.22, "lowest_form": {"direction": ["[0 1 0]", null, "[1 0 0]"], "mean_distance_from_Ni_to_its_5_nearest_O_Å": [1.987, 1.986, 1.99]}, "saddle": {"direction": ["[1 0 0]", null, "[0 1 0]"], "mean_distance_from_Ni_to_its_4_nearest_O_Å": [1.957, 1.953, 1.953]}, "barrier_eV": [0.565, 0.64, 0.62]}}, "run_times": ["r²SCAN relaxation and search for lower states of the perfect supercell, in the DFT code (162 atoms): 199 s on 8 vCPUs (AMD EPYC).", "r²SCAN relaxation and search for lower states, in the DFT code (163 atoms): 598 s on 8 vCPUs (Intel Xeon).", "r²SCAN relaxations and searches for lower states under strain of the perfect supercell, in the DFT code, 4 runs (162 atoms): 384 to 749 s each on 8 vCPUs (AMD EPYC).", "r²SCAN relaxations and searches for lower states under strain, in the DFT code (163 atoms): 6,035 s on 8 vCPUs (AMD EPYC 9755).", "r²SCAN saddle search and search for lower states, in the DFT code (163 atoms): 4,393 s on 8 vCPUs (Intel Xeon).", "r²SCAN saddle searches and searches for lower states under strain, in the DFT code (163 atoms): 14,539 s on 8 vCPUs (AMD EPYC 9755).", "HSE06 relaxation and search for lower states of the perfect supercell, in the DFT code (162 atoms): 39 s on one H200.", "HSE06 relaxation and search for lower states, in the DFT code (163 atoms): 39 s on one H100.", "HSE06 saddle search and search for lower states, in the DFT code (163 atoms): 90 s on one H100.", "PBEsol relaxation and search for lower states of the perfect supercell, in the DFT code (162 atoms): 100 s on 8 vCPUs (AMD EPYC).", "PBEsol relaxation and search for lower states, in the DFT code (163 atoms): 354 s on 8 vCPUs (AMD EPYC 9755).", "PBEsol saddle search and search for lower states, in the DFT code (163 atoms): 2,166 s on 8 vCPUs (AMD EPYC 9755)."]}